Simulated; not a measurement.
{"series": "The Σ3 (11 11 -4)/(1 1 16)[1-10] asymmetric tilt boundary in bcc crystals", "what_changes": "the crystal", "about": "These values are gathered from the members' own records, and the series may have further members that aren't given here. A pair of members is compared in the methods that have both. The methods disagree on it if two put it in opposite orders, each by more than any stated margin, and it's otherwise too close to tell if one is within that margin. Signs are counted likewise. A percentage is null where the mean size is within the margin. Agreement between methods doesn't show that they're right.", "quantities": [{"quantity": "the boundary's energy, in J/m²", "methods_and_checks": ["DFT at 0 K in the DFT code, on the lowest form that a search with potentials found, but for any that was set aside. r²SCAN relaxed it, and PBEsol and RPBE are single points, scaled to their own bulk volumes. The parted faces keep the boundary's repeat, with no larger reconstruction, and may keep part of the boundary. This sort missed its lab check, of clean boundaries in metals. The median of three of our higher-energy boundaries stood for a polycrystal. The energies were measured hot, and ours are at 0 K. Works of separation are unchecked."], "members": [{"member": "Mo", "r²SCAN": 1.508, "PBEsol": 1.451, "RPBE": 1.332}, {"member": "W", "r²SCAN": 1.907, "PBEsol": 1.803, "RPBE": 1.674}], "agreement": {"margin": 0.02, "all methods": {"on_each_member's_sign": {"agree": 2, "disagree": 0}, "on_each_pair's_order": {"agree": 1, "disagree": 0}}, "PBEsol against r²SCAN": {"on_each_member's_sign": {"agree": 2, "disagree": 0}, "on_each_pair's_order": {"agree": 1, "disagree": 0}, "mean_difference": -0.0805, "mean_absolute_difference_as_percent_of_the_mean_size": 4.7, "mean_absolute_difference_in_changes_between_members_as_percent_of_their_mean_size": 11.8}, "RPBE against r²SCAN": {"on_each_member's_sign": {"agree": 2, "disagree": 0}, "on_each_pair's_order": {"agree": 1, "disagree": 0}, "mean_difference": -0.205, "mean_absolute_difference_as_percent_of_the_mean_size": 12.0, "mean_absolute_difference_in_changes_between_members_as_percent_of_their_mean_size": 14.3}}}, {"quantity": "the work of separation, in J/m²", "methods_and_checks": ["DFT at 0 K in the DFT code, on the lowest form that a search with potentials found, but for any that was set aside. r²SCAN relaxed it, and PBEsol and RPBE are single points, scaled to their own bulk volumes. The parted faces keep the boundary's repeat, with no larger reconstruction, and may keep part of the boundary. This sort missed its lab check, of clean boundaries in metals. The median of three of our higher-energy boundaries stood for a polycrystal. The energies were measured hot, and ours are at 0 K. Works of separation are unchecked."], "members": [{"member": "Mo", "r²SCAN": 5.22, "PBEsol": 5.53, "RPBE": 4.54}, {"member": "W", "r²SCAN": 6.16, "PBEsol": 6.35, "RPBE": 5.4}], "agreement": {"margin": 0.04, "all methods": {"on_each_member's_sign": {"agree": 2, "disagree": 0}, "on_each_pair's_order": {"agree": 1, "disagree": 0}}, "PBEsol against r²SCAN": {"on_each_member's_sign": {"agree": 2, "disagree": 0}, "on_each_pair's_order": {"agree": 1, "disagree": 0}, "mean_difference": 0.25, "mean_absolute_difference_as_percent_of_the_mean_size": 4.4, "mean_absolute_difference_in_changes_between_members_as_percent_of_their_mean_size": 12.8}, "RPBE against r²SCAN": {"on_each_member's_sign": {"agree": 2, "disagree": 0}, "on_each_pair's_order": {"agree": 1, "disagree": 0}, "mean_difference": -0.72, "mean_absolute_difference_as_percent_of_the_mean_size": 12.7, "mean_absolute_difference_in_changes_between_members_as_percent_of_their_mean_size": 8.5}}}, {"quantity": "the excess volume, in Å³/Å²", "methods_and_checks": ["DFT at 0 K in the DFT code, on the lowest form that a search with potentials found, but for any that was set aside. r²SCAN relaxed it, and PBEsol and RPBE are single points, scaled to their own bulk volumes. The parted faces keep the boundary's repeat, with no larger reconstruction, and may keep part of the boundary. This sort missed its lab check, of clean boundaries in metals. The median of three of our higher-energy boundaries stood for a polycrystal. The energies were measured hot, and ours are at 0 K. Works of separation are unchecked."], "members": [{"member": "Mo", "r²SCAN": 0.17}, {"member": "W", "r²SCAN": 0.21}]}]}